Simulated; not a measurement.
{"formula": "Ba2LuCu3O7", "space_group": "Pmmm", "property": "electric field gradients and quadrupole couplings", "method": {"name": "r²SCAN", "program": "dft", "known_error": "In our tests on 74 crystals, none a known magnet or with a U, 83 quadrupole couplings lay typically 10% from the measured ones, but small ones can be far off, and in four salts with nearly degenerate d orbitals Fe's Mössbauer splittings were mostly 1.6 to 3 times too large."}, "notes": ["The gradients are for atoms at rest. Vzz is the tensor's principal value of largest size. A coupling is the size of eQVzz/h, for the isotope's tabulated quadrupole moment Q (Stone, IAEA, INDC(NDS)-0833, 2021). A site's number counts its element's sites in the structure's order.", "Spin–orbit coupling is left out, which can move the gradients at and beside Lu. In our tests it moved some heavy elements' by next to nothing, and Bi's in Bi₂Se₃ by over half.", "The gradients are those of the magnetic state, whose order, uneven filling of the orbitals or slight distortion can give a site a gradient or an asymmetry that the structure's symmetry forbids. Where it makes a site's atoms differ, the largest is given. An NQR line leaves out the hyperfine field of that order, which would split it.", "The remaining notes are on the crystal's structure and ground state.", "Without a U, r²SCAN can turn an insulating oxide or halide with moments into a metal.", "r²SCAN can give a metal moments that are too large, or that the real one lacks, and can choose the wrong order."], "caution": "Some of these results are doubtful; see the notes after them.", "structure": {"cell": {"a": 3.798, "b": 3.856, "c": 11.611}, "sites": [["Ba", "2q", 0, 0, 0.317], ["Lu", "1a", 0, 0, 0], ["Cu", "1h", 0.5, 0.5, 0.5], ["Cu", "2t", 0.5, 0.5, 0.1428], ["O", "1d", 0.5, 0, 0.5], ["O", "2r", 0, 0.5, 0.1188], ["O", "2s", 0.5, 0, 0.1193], ["O", "2t", 0.5, 0.5, 0.3405]], "relaxed_in": "r²SCAN", "starting_structure": "a calculated one from the Materials Project"}, "values": {"sites": {"Ba": {"Vzz_1e21_V_per_m2": 11.0, "asymmetry": 0.88, "isotope": "137Ba", "quadrupole_coupling_size_MHz": 62.8, "highest_NQR_line_MHz": 35.2}, "Lu": {"Vzz_1e21_V_per_m2": 3.44, "asymmetry": 0.52, "isotope": "175Lu", "quadrupole_coupling_size_MHz": 290, "highest_NQR_line_MHz": 60.4}, "Cu1": {"Vzz_1e21_V_per_m2": 6.61, "asymmetry": 0.67, "Vzz_axis": "along b (towards a neighbouring O)", "isotope": "63Cu", "quadrupole_coupling_size_MHz": 35.1, "highest_NQR_line_MHz": 18.9}, "Cu2": {"Vzz_1e21_V_per_m2": -7.84, "asymmetry": 0.02, "Vzz_axis": "along c", "isotope": "63Cu", "quadrupole_coupling_size_MHz": 41.7, "highest_NQR_line_MHz": 20.9}, "O1": {"Vzz_1e21_V_per_m2": 18.6, "asymmetry": 0.42, "isotope": "17O", "quadrupole_coupling_size_MHz": 11.5, "highest_NQR_line_MHz": 3.34}, "O2": {"Vzz_1e21_V_per_m2": 11.3, "asymmetry": 0.18, "isotope": "17O", "quadrupole_coupling_size_MHz": 6.97, "highest_NQR_line_MHz": 2.08}, "O3": {"Vzz_1e21_V_per_m2": 11.4, "asymmetry": 0.16, "isotope": "17O", "quadrupole_coupling_size_MHz": 7.06, "highest_NQR_line_MHz": 2.11}, "O4": {"Vzz_1e21_V_per_m2": 12.9, "asymmetry": 0.29, "isotope": "17O", "quadrupole_coupling_size_MHz": 7.99, "highest_NQR_line_MHz": 2.36}}}, "ground_state": {"method": "r²SCAN", "program": "dft", "energy_above_hull_meV_per_atom": 21, "magnetic_order": "antiferromagnetic"}, "notes_on_the_results": {"notes": ["By Löwdin's projections, Cu1's d orbitals hold 9.26 electrons, and dxy + dx²−y² − (dxz + dyz)/2 − dz² is +0.23, with z along the axis of Vzz; Cu2's d orbitals hold 9.30 electrons, and dxy + dx²−y² − (dxz + dyz)/2 − dz² is −0.47, with z along the axis of Vzz. These counts move charge from anions to cations, so they compare only between sites with like neighbours, and to about 0.03 electron. A positive imbalance makes Vzz more positive, but uneven p orbitals, which aren't counted, often outweigh it.", "At Ba, Lu, O1, O2, O3 and O4, a coarser mesh of k-points may change the gradient by up to a quarter, or by 0.04 × 10²¹ V/m² where it is small.", "Where the asymmetry is near 1, Vzz's sign and axis say little."]}, "run_times": {"this_property": ["r²SCAN single point with electric field gradients, 2 runs (26 atoms, spin-polarised): 53 s (189 k-points) and 68 s (384 k-points) on 16 vCPUs (AMD EPYC).", "r²SCAN single point (26 atoms, 243 k-points, spin-polarised): 69 s on 16 vCPUs (AMD EPYC).", "Together these used 51 vCPU-minutes."]}}